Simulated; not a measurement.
{"step": "cyclo[C(CHCH3)CHCHCHCH]* + O* → cyclo[C(CHCH2)CHCHCHCH]* + OH*", "face": "Ir(111)", "about": "Part of a network of reactions for the thermal atomic layer deposition of Ir on itself. The slab was cut from the crystal at rev-vdW-DF2's lattice (a = 3.859 Å), and is 11.1 Å thick, with its lowest 67% of atoms held. In rev-vdW-DF2's tests of this slab with Cl, CO and an adatom, a finer k-mesh than the energies' moved an energy of adsorption by up to 0.02 eV (1.0%), a wider cell (where the site was the same) by 0.05 eV (2.3%), and more held layers by 0.06 eV (2.9%), where the percentages are of those energies' mean size.", "method": "Plane-wave PAW DFT in our DFT code. rev-vdW-DF2 made the structures and vibrations, from starts that learned potentials proposed, and r²SCAN+rVV10, optB88-vdW and RPBE are single points on those structures. optB88-vdW is close kin to rev-vdW-DF2, so their agreement shows little, and RPBE has no dispersion, so it binds large fragments too weakly. A star marks what is adsorbed. Each fragment is alone in its cell on a clean face, where a film that grows is crowded and rough. Energies are electronic, with no zero-point energy unless they say so. The slab is Ir96, with its lowest 64 atoms held, in a cell of 1.03 nm² by 27.5 Å, with a dipole correction. Its k-mesh is 2×2 shifted for structures and 3×3 shifted for energies, which are extrapolated from a Gaussian smearing of 0.2 eV. Each energy had a search for lower electronic states. rev-vdW-DF2's also tested for a magnet, and the other methods have spin only where it found one. Wavenumbers are with the slab held still, so by the reduced mass the stretch of a bond to one of its atoms is too low, by up to about half where that atom is much the lighter. Reactants and products are each at their lowest found, and apart, from runs that aren't among those timed here. Atoms count as bonded within 1.22 times the sum of their covalent radii plus 0.1 Å, and hollows of different stacking aren't told apart.", "search": "The learned potential PET-MAD began 18 scans and 40 guesses with the bonds half made, and refined the lowest, which it also tried at 24 other places. Another learned potential climbed from 32 copies of the lowest tops. DFT tried 2 of the lowest paths, and a lower one may exist. Moves between sites and conformers are taken to be faster than the step. One calculator jumped between all these structures, which is the likely cause of any warning on its trajectory's energy.", "known_errors": ["Against 15 barriers of small molecules on Ru, Rh, Ir and NiAl, derived from measurements (three are those of functionals that match molecular beams, one of them RPBE), the mean absolute error was 0.41 eV (46% of the mean size) in rev-vdW-DF2, 0.50 (55%) in r²SCAN+rVV10, 0.35 (39%) in optB88-vdW and 0.16 (18%) in RPBE. On average rev-vdW-DF2 put the 7 from the gas 0.56 eV (77%) too low, the 5 splittings on the surface 0.29 eV (31%) too low and the 3 recombinations 0.28 eV (22%) too high. In rev-vdW-DF2, 29 differences between them of over 0.2 eV (0.87 on average) were 58% off, and 86% had the right sign. So rev-vdW-DF2 missed our pass mark (0.2 eV and 25%, with differences under 50% off and 85% right in sign). RPBE met it. Trends between faces are barely tested. No measured case had a halogen, a precursor or a large ligand, or was on Mo or a silicide.", "A random 162 steps were searched again on PET-MAD alone, about three times as hard and from another seed. In rev-vdW-DF2 its top was over 0.1 eV lower (about 14% of a typical barrier) in 24, and that much higher in 11. Only 10 of the lower ones were converged saddles that lead to the products, and those were at most 0.5 eV lower.", "As a test of the program alone, VASP made r²SCAN+rVV10 single points on the same structures for 1099 steps of smaller fragments without spin. Its barriers differed from our DFT code's by a mean 0.004 eV (0.6% of their mean size), and by at most 0.03."], "outcome": "The top is a saddle that was converged on DFT's forces, with a negative curvature along its mode. DFT relaxations from its two sides gave the structures before and after it. Those could stop at 0.05 eV/Å, so either may be a shelf and no true minimum.", "top_above_the_reactants_eV": {"rev-vdW-DF2": 1.58, "r²SCAN+rVV10": 1.71, "optB88-vdW": 1.6, "RPBE": 1.62, "range": "0.13 eV, 8% of their mean size (0.13 eV without RPBE)"}, "reaction_energy_eV": {"rev-vdW-DF2": 0.15, "r²SCAN+rVV10": 0.13, "optB88-vdW": 0.22, "RPBE": 0.29, "range": "0.16 eV, 81% of their mean size (0.09 eV without RPBE)", "signs": "agree"}, "rates": {"about": "By transition-state theory, at kT/h over the highest in free energy of the top and the two sides, with no tunnelling, diffusion or count of equivalent paths. Where two fragments meet, a constant is per site, and is to be multiplied by both coverages. The adsorbate's atoms vibrate harmonically on a rigid slab, with imaginary modes and those under 50 cm⁻¹ raised to that, which understates the entropy of what is loosely bound.", "°C": [200, 300, 400], "forward": {"rev-vdW-DF2_zero_point_change_to_the_top_eV": -0.15, "rev-vdW-DF2_prefactor_over_the_top_at_300_°C_per_s": "1.2e+13", "log10_rate_constant_per_s": {"rev-vdW-DF2": [-2.3, 0.5, 2.4], "r²SCAN+rVV10": [-3.6, -0.6, 1.5], "optB88-vdW": [-2.4, 0.4, 2.3], "RPBE": [-2.7, 0.1, 2.1], "range": [1.3, 1.1, 0.9], "range_without_RPBE": [1.3, 1.1, 0.9]}}, "backward": {"rev-vdW-DF2_zero_point_change_to_the_top_eV": -0.14, "rev-vdW-DF2_prefactor_over_the_top_at_300_°C_per_s": "2.3e+13", "log10_rate_constant_per_s": {"rev-vdW-DF2": [-0.5, 1.9, 3.7], "r²SCAN+rVV10": [-2.1, 0.7, 2.6], "optB88-vdW": [0.1, 2.4, 4.1], "RPBE": [0.5, 2.8, 4.4], "range": [2.6, 2.1, 1.8], "range_without_RPBE": [2.2, 1.7, 1.5]}}}, "in_rev-vdW-DF2": {"apart": {"cyclo[C(CHCH3)CHCHCHCH]*": "C to 1 Ir (×5)", "O*": "O to 3 Ir", "cyclo[C(CHCH2)CHCHCHCH]*": "C to 1 Ir (×7)", "OH*": "O to 2 Ir"}, "along_the_path": {"before": {"eV_against_the_top_on_the_structures_mesh": -1.42, "parting_C1–H4_Å": 1.1, "forming_H4–O16_Å": 2.43, "bonded": "C to 1 Ir (×5); O to 3 Ir"}, "top": {"eV_against_the_top_on_the_structures_mesh": 0.0, "parting_C1–H4_Å": 1.51, "forming_H4–O16_Å": 1.09, "bonded": "C to 1 Ir (×5); O to 2 Ir"}, "after": {"eV_against_the_top_on_the_structures_mesh": -0.27, "parting_C1–H4_Å": 2.1, "forming_H4–O16_Å": 0.99, "bonded": "C to 1 Ir (×5); O to 2 Ir"}}, "at_the_top": {"bonds_to_the_slab_Å": {"C5–Ir(s)": [2.43], "C8–Ir(s)": [2.15], "C10–Ir(s)": [2.21], "C12–Ir(s)": [2.21], "C14–Ir(s)": [2.15], "O16–Ir(s)": [2.12, 2.12]}, "own_bonds_Å": {"C1–C5": 1.41, "C5–C7": 1.45, "C7–C8": 1.47, "C8–C10": 1.49, "C10–C12": 1.43, "C7–C14": 1.46, "C12–C14": 1.49}, "bader_charge_e": -0.63, "bader_charges_e": {"C1": -0.14, "C5": -0.06, "C7": -0.04, "C8": -0.1, "C10": -0.08, "C12": -0.08, "C14": -0.09, "O16": -0.91}, "work_function_eV": {"clean": 5.75, "with_it": 4.42}, "d_band_centre_of_the_bonded_atoms_when_clean_eV": -2.13, "largest_move_of_a_slab_atom_Å": 0.23, "wavenumbers_cm-1": "559i 66 131 148 210 222 260 277 358 396 407 457 464 521 554 595 622 649 751 806 819 841 859 883 904 944 950 993 1009 1040 1070 1113 1176 1189 1258 1277 1314 1355 1390 1419 1596 3012 3016 3063 3064 3086 3097 3111", "structure_Å": "C1 0.00 0.00 3.23; H2 0.63 -0.72 3.77; H3 -0.08 1.00 3.66; H4 1.11 0.45 2.31; C5 -1.08 -0.51 2.47; H6 -1.23 -1.60 2.51; C7 -2.27 0.26 2.20; C8 -2.36 1.73 2.14; H9 -1.63 2.34 2.66; C10 -3.81 2.07 2.23; H11 -4.15 3.00 2.67; C12 -4.57 0.85 2.22; H13 -5.56 0.75 2.68; C14 -3.62 -0.29 2.15; H15 -3.85 -1.24 2.65; O16 1.84 0.81 1.58; Ir(s) -0.63 -0.62 0.08; Ir(s) -1.96 1.81 0.03; Ir(s) -4.71 1.79 0.23; Ir(s) -3.37 -0.63 0.04; Ir(s) 0.77 1.78 0.03; Ir(s) 2.11 -0.61 0.03"}}, "run_times": ["a search for a fragment's poses with the learned potential PET-MAD (111 atoms): 882 s on 16 vCPUs (AMD EPYC).", "a search for a step's saddles with the learned potential PET-MAD (112 atoms): 2,625 s on 16 vCPUs (AMD EPYC).", "rev-vdW-DF2 search for a saddle and its ends in our DFT code, with the learned potential PET-MAD choosing the steps (112 atoms): 7,675 s on 16 vCPUs (AMD EPYC).", "rev-vdW-DF2 relaxation of a slab in our DFT code (96 atoms): 58 s on 16 vCPUs (AMD EPYC).", "rev-vdW-DF2 single point on a slab in our DFT code, with a search for lower electronic states, 3 runs (96 to 112 atoms): 30 to 818 s each on 16 vCPUs (AMD EPYC).", "r²SCAN+rVV10 single point on a slab in our DFT code, with a search for lower electronic states, 2 runs (96 to 112 atoms): 206 to 388 s each on 16 vCPUs (AMD EPYC).", "optB88-vdW single point on a slab in our DFT code, with a search for lower electronic states, 2 runs (96 to 112 atoms): 52 to 113 s each on 16 vCPUs (AMD EPYC).", "RPBE single point on a slab in our DFT code, with a search for lower electronic states, 2 runs (96 to 112 atoms): 39 to 112 s each on 16 vCPUs (AMD EPYC).", "searches for saddles and their ends with a learned potential, and not DFT (112 atoms): 17 s on one shared H100.", "rev-vdW-DF2 force constants of an adsorbate by finite differences in our DFT code, 3 runs (112 atoms): 875 to 1,193 s each on 16 vCPUs (AMD EPYC)."]}